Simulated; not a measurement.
{"formula": "Ni2Cu", "space_group": "P-3m1", "property": "magnetic ground state among collinear orders", "method": {"name": "r²SCAN", "program": "dft", "known_error": "On metals of V to Ni other than oxides and halides in our tests, it told rightly whether a magnet has a net moment or is an antiferromagnet in 82 of 96, made strong magnets' net moments 14% too large on average, and gave moments to 13 of 22 that have no magnetic order. Its competing phases and elements may have used any of our builds. Put on one zero, their energies agreed within 0.13 meV per atom in nine of ten, but about one magnetic run in fifty ended in another state."}, "notes": ["The moments are spins alone, and a site's is that within a sphere whose radius is about 0.4 of its atom's shortest bond.", "Moments that are too large can reverse the polarisation's sign, as they do in iron.", "In our tests r²SCAN made most magnetic metals' net moments too large, a few by over half. A weak moment can be several times too large, and even a large one may not be real."], "caution": "Some of these results are doubtful; see the notes after them.", "values": {"magnetic_order": "ferromagnetic", "kind_of_order_is_decided_in_this_method": true, "net_moment_μB_per_formula_unit": 1.27, "magnetisation_T": 0.46, "site_moments_μB": {"Ni": 0.7}, "spin_polarisation_at_fermi_level_percent": -73, "list_of_orders": [{"order": "parallel spins", "energy_meV_per_magnetic_atom": 0}, {"order": "spins opposed in none of the Ni–Ni pairs at 2.44 Å and all at 4.36 Å", "energy_meV_per_magnetic_atom": 6.0}, {"order": "spins opposed in all of the Ni–Ni pairs at 2.44 Å and none at 4.36 Å (0.5 μB on Ni)", "energy_meV_per_magnetic_atom": 43}, {"order": "spins opposed in 1/6 of the Ni–Ni pairs at 2.44 Å and 1/3 at 4.36 Å (0.6 μB on Ni)", "energy_meV_per_magnetic_atom": 45}]}, "structure": {"cell": {"a": 2.474, "c": 6.104}, "sites": [["Ni", "2d", "1/3", "2/3", 0.3376], ["Cu", "1a", 0, 0, 0]], "relaxed_in": "r²SCAN", "starting_structure": "a calculated one from the Alexandria database"}, "ground_state": {"method": "r²SCAN", "program": "dft", "energy_above_hull_meV_per_atom": 37}, "notes_on_the_results": {"notes": ["By their coarse meshes of k-points, the list's energies can be several meV off.", "The polarisation is averaged over about 0.1 eV, and is negative since it favours the minority spin.", "This is the lowest state found from 11 collinear starts. The list's distances and energies, per Ni, are from rougher runs with fewer k-points, on the structure relaxed from parallel spins. With the two compared states relaxed and with the full k-points, the best other state lies 4.9 meV per Ni higher. The list leaves out further states, from +47 up."]}}